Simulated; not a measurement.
{"film": "amorphous InGaZnO₄ of low density (5.24 g/cm³)", "defect": "one H in an oxygen vacancy", "method": "Plane-wave PAW DFT in VASP 6.6.1, with the potentials In_d, Ga_d_GW, Zn, O and H, at 450 eV, in a periodic amorphous cell of about 72 metal atoms, made self-consistent at the one k-point (¼, ¼, ¼). Each run begins with a rough one in PBEsol, which in a charged cell gives a BRMIX warning, as it starts from neutral atoms. Every run is a single point at a structure that r²SCAN relaxed in our DFT code, in a cell that a learned potential had quenched. A defect's structure is a minimum from a search about one site. It needn't be the lowest there, nor its charge the stable one. The cell has one defect for about 100 O, and a uniform background cancels any charge. Its O are matched to the perfect film's by the least movement, which also names any vacant site, and a distance from the defect is from the nearest of that site and its H. r²SCAN and LAK are meta-GGAs, and HSE06 is a screened hybrid. A quadrupole coupling, as NMR sees it, is C_Q = eQV_zz/h, where V_zz is the largest principal value in size of the electric field gradient at the nucleus, with the atoms at rest and no spin. η is that tensor's asymmetry, from 0 to 1, and near 1 the sign of C_Q means little. Q is 2.85783 for ²H, −25.58 for ¹⁷O, 772 for ¹¹⁵In, 107 for ⁷¹Ga and 122 for ⁶⁷Zn, in mb (Pyykkö, Mol. Phys. 116, 1328, 2018), the last good to 8%. The cores are frozen, so their polarisation is left out. The atoms described are any H, any hydroxyl's O, the nearest metal to any H on metal and, where electrons are trapped, the nearby metal or pair of metals whose spheres gain most s electrons in r²SCAN. Beside an H, those must also match the metals that hold the electrons in our DFT code. If that leaves no O or no metal, the most changed one is added, which is that within 4 Å whose 1s level the defect moves most, up or down. In, Ga and Zn count as bonded to O within 2.65, 2.35 and 2.5 Å, and to H within 2.45, 2.2 and 2.25, and H to O within 1.3.", "film's_making": "The film is modelled by 8 cubic, periodic and stoichiometric cells of 168 atoms, with no surface and no hydrogen of their own. A learned potential cooled each from a melt, at 10 K/ps from 1,900 to 700 K, in a swollen box that it then released, which left it less dense, with wider voids. r²SCAN relaxed the cells to zero pressure, though a cube keeps a shear stress of about 1 GPa, and aged them: it put a vacancy (neutral, and +2) or a proton at each O, or a hydride beside each metal atom, relaxed, undid that and relaxed again, and kept any form that was over 0.04 eV lower with no O–O or metal–metal bond. A wider search can still find lower ones. A sputtered or ALD film isn't made so, and its structure may differ.", "known_errors": "Against PySCF's r²SCAN with all electrons in 11 small molecules, the gradients at In, Ga and Zn were on average 10 to 12% too small with the usual potentials, and 2 to 4% with semicore ones, which free the next s and p shells. With either they were about 4% too small at O, and 3% too large at H. In four cells of amorphous InGaZnO₄, semicore potentials raised In's by 10%, Ga's by 9% and Zn's by 4%. No value here is corrected for that. In five defects' cells with the usual potentials, a cutoff of 600 eV or four k-points moved an element's in r²SCAN by under 1% on average. No larger cell was tried, and no second code has repeated a film.", "lab_check": "Against seven measured couplings of Zn, Ga and O in crystalline oxides and hydroxides, r²SCAN's median miss was 20%, which misses our bar of 15%, LAK's 20% and HSE06's 18%. r²SCAN's were 20 to 26% too small at three Ga, 43% at the one Zn, and up to 17% too large at three O. With semicore potentials, which we tried afterwards, its median miss was 18%. We found none at In or H, or in a film.", "series": "Quadrupole couplings: single H atoms in oxygen vacancies in amorphous InGaZnO₄ of low density (5.24 g/cm³)", "cell": {"name": "cell 4, site 95", "atoms_with_no_defect": "In24 Ga24 Zn24 O96", "side_Å": 13.5, "film's_density_g/cm³": 5.24}, "charge": "+1", "hydrogen_is": "H on metal", "metals_about_the_vacant_site_in_the_perfect_film": "InGaZn", "atoms_within_4_Å_of_the_defect_or_described_below,_by_their_numbers_in_this_cell,_xyz_in_Å": "the vacant site: 0.24 -1.10 2.06; H 167: 0.00 0.00 0.00; Zn 66: 1.00 -1.39 -0.18; In 23: -1.84 -0.02 -0.50; O 161: 1.33 -2.55 1.41; In 8: 0.74 -2.69 3.34; O 117: -0.37 -2.20 -1.38; O 163: 0.84 -1.19 4.88; O 108: -2.46 1.02 1.25; O 112: -1.22 -3.31 3.57; O 159: -1.86 2.12 -1.29; O 109: -0.45 1.84 3.34; O 101: 3.27 -1.04 3.34; Ga 29: -2.11 1.06 3.03; O 91: -2.48 -0.55 3.90; O 106: 3.38 0.47 0.58; Zn 69: -0.81 -1.34 -3.12; O 144: -2.42 -0.15 -2.56; O 110: 2.77 -1.93 -1.03; Zn 55: -0.29 2.96 -2.00; O 87: -3.36 -1.50 -0.51; In 21: 2.87 2.37 -0.31; Zn 63: 3.02 -3.09 0.54; Ga 45: -2.35 -2.29 4.57; O 166: 1.94 2.91 1.50; Ga 40: 0.30 3.13 2.23; O 88: 1.56 3.06 -1.77; Ga 46: 2.70 -0.66 5.10", "about_this_form": ["The perfect film here is a lower form of the cell, to which the search for this defect led.", "The film doesn't go back once this defect is undone, so its changes include a lasting rearrangement."], "nuclei": [{"nucleus": "²H of atom 167", "is": "an H on metal", "neighbours_(and_how_many_O_each_metal_has)": "Zn at 1.73 Å (3 O), In at 1.90 Å (4 O); nearest O at 2.63 and 2.94 Å", "C_Q_MHz": {"r²SCAN": 0.049, "LAK": 0.051, "HSE06": 0.051}, "η": {"r²SCAN": 0.46, "LAK": 0.46, "HSE06": 0.44}}, {"nucleus": "¹⁷O of atom 106", "is": "the most changed O within 4 Å", "neighbours_(and_how_many_O_each_metal_has)": "Ga at 1.82 Å (4 O), In at 2.16 Å (5 O), In at 2.19 Å (6 O)", "from_the_defect_Å": 3.47, "in_the_perfect_film": "Ga at 1.87 Å (4 O), Zn at 2.08 Å (5 O), In at 2.24 Å (5 O), In at 2.28 Å (5 O)", "moved_from_there_Å": 0.19, "in_the_perfect_film_in_r²SCAN": {"C_Q_MHz": -2.38, "η": 0.77}, "C_Q_MHz": {"r²SCAN": -4.32, "LAK": -4.05, "HSE06": 4.53}, "η": {"r²SCAN": 0.99, "LAK": 0.92, "HSE06": 0.98}}, {"nucleus": "⁶⁷Zn of atom 66", "is": "the nearest metal to an H on metal", "neighbours": "O at 1.99, 2.00 and 2.03 Å; H at 1.73 Å; nearest metal Zn at 2.73 Å", "from_the_defect_Å": 1.73, "in_the_perfect_film": "O at 1.94, 2.08, 2.12, 2.19 and 2.21 Å; nearest metal Ga at 2.83 Å", "moved_from_there_Å": 2.04, "in_the_perfect_film_in_r²SCAN": {"C_Q_MHz": -16.5, "η": 0.35}, "C_Q_MHz": {"r²SCAN": 14.1, "LAK": 14.3, "HSE06": 14.4}, "η": {"r²SCAN": 0.86, "LAK": 0.86, "HSE06": 0.89}}], "other_atoms_within_4_Å": {"columns": "the atom (and its neighbours), its distance from the defect in Å, C_Q in MHz in the perfect film in r²SCAN, the same here in r²SCAN, LAK and HSE06, and η here in r²SCAN", "rows": ["In 23 (4 O and 1 H, was 5 O) 1.90 -213 -205 -200 -213 0.90", "O 161 (InZn2, was In2Zn2) 1.92 -3.37 5.59 5.20 -5.88 0.98", "In 8 (4 O, was 5 O) 2.10 -252 -256 -252 -274 0.59", "O 117 (InZn2, was In2Zn) 2.63 5.94 4.19 -3.96 4.40 0.99", "O 163 (InGa2) 2.88 4.90 5.14 4.81 5.33 0.35", "O 108 (In2Ga) 2.94 5.46 5.38 4.95 5.58 0.72", "O 112 (In2Ga) 3.05 5.33 5.33 4.83 5.57 0.36", "O 159 (In2Zn2) 3.10 -2.30 -2.33 -2.22 -2.42 0.56", "O 109 (InGa2) 3.28 6.44 6.05 5.51 6.30 0.28", "O 101 (InGa2, was InGa2Zn) 3.29 -3.28 4.08 3.78 4.28 0.50", "Ga 29 (4 O) 3.33 10.7 14.7 14.8 15.2 0.58", "O 91 (Ga2Zn) 3.33 5.45 5.19 4.77 5.39 0.88", "Zn 69 (4 O) 3.49 22.7 23.8 24.2 24.3 0.87", "O 144 (InGaZn2) 3.52 2.30 2.68 2.60 2.73 0.67", "O 110 (In2Zn2) 3.53 -2.58 -1.75 -1.60 -1.89 0.56", "Zn 55 (4 O) 3.59 -29.8 -31.1 -31.3 -32.9 0.64", "O 87 (InGaZn) 3.71 4.98 5.70 5.20 5.92 0.22", "In 21 (5 O) 3.74 -222 255 250 269 0.19", "Zn 63 (4 O) 3.74 -23.2 18.0 18.2 -18.7 0.98", "Ga 45 (4 O) 3.80 12.0 -13.0 -13.0 -13.6 0.93", "O 166 (In2Ga) 3.81 4.92 4.45 4.14 4.66 0.87", "Ga 40 (4 O) 3.85 14.9 -17.4 -17.3 -18.0 0.79", "O 88 (InZn2) 3.86 2.55 2.57 2.35 2.74 0.59", "Ga 46 (5 O) 3.93 13.4 17.5 17.6 18.1 0.60"]}, "run_times": ["r²SCAN ground state, with core levels and field gradients, in VASP, 2 runs (168 atoms): 941 s each on 16 vCPUs (AMD EPYC, Intel Xeon).", "LAK ground state, with core levels and field gradients, in VASP (168 atoms): 820 s on 16 vCPUs (AMD EPYC).", "HSE06 ground state, with core levels and field gradients, in VASP (168 atoms): 4,057 s on 16 vCPUs (AMD EPYC)."]}